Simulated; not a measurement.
{"formula": "C13H14N2O3S", "space_group": "P-1", "property": "band gap", "method": {"name": "HSE06, without phonons or spin–orbit coupling, but for the values that name the coupling", "program": "dft", "known_error": ""}, "notes": ["HSE06's band edges were sought on its k-mesh, at points where the ground state's bands lie at or near their edges, and where its own levels pointed to a narrower gap. So a place that symmetry doesn't fix is usually taken from those bands, and is only rough.", "Coordinates of k are in the reciprocal axes of the conventional cell."], "values": {"band_gap_eV": 3.32, "gap_type": "indirect, but nearly direct", "valence_top_at": "near k = (0.34, 0.21, −0.42)", "conduction_bottom_at": "zone-boundary point k = (0.5, 0.5, 0.5)", "least_direct_gap_eV": 3.34, "least_direct_gap_at": "zone-boundary point k = (0.5, 0.5, 0.5)", "band_gap_with_spin_orbit_eV": 3.32}, "structure": {"cell": {"a": 7.288, "b": 7.483, "c": 11.061, "alpha": 87.57, "beta": 86.33, "gamma": 88.66}, "sites": [["C", "2i", 0.0136, 0.1527, 0.1292], ["C", "2i", 0.0276, 0.9819, 0.1808], ["C", "2i", 0.0934, 0.7021, 0.4405], ["C", "2i", 0.0788, 0.2864, 0.6005], ["C", "2i", 0.1066, 0.3073, 0.7338], ["C", "2i", 0.1258, 0.1262, 0.7995], ["C", "2i", 0.1502, 0.7311, 0.5653], ["C", "2i", 0.1573, 0.7812, 0.9043], ["C", "2i", 0.2195, 0.5951, 0.2473], ["C", "2i", 0.2471, 0.2482, 0.5275], ["C", "2i", 0.294, 0.0615, 0.8379], ["C", "2i", 0.3106, 0.89, 0.8906], ["C", "2i", 0.392, 0.1335, 0.3507], ["H", "2i", 0.0318, 0.5471, 0.1277], ["H", "2i", 0.0447, 0.6915, 0.6342], ["H", "2i", 0.1336, 0.236, 0.1137], ["H", "2i", 0.161, 0.9309, 0.2055], ["H", "2i", 0.1741, 0.8732, 0.5764], ["H", "2i", 0.2307, 0.3834, 0.7434], ["H", "2i", 0.2737, 0.5866, 0.9975], ["H", "2i", 0.2775, 0.6564, 0.5805], ["H", "2i", 0.3695, 0.6603, 0.3877], ["H", "2i", 0.3491, 0.0967, 0.2633], ["H", "2i", 0.4131, 0.1465, 0.8262], ["H", "2i", 0.4418, 0.8389, 0.9199], ["H", "2i", 0.4638, 0.0217, 0.3947], ["H", "2i", 0.4795, 0.2493, 0.3385], ["O", "2i", 0.1657, 0.6092, 0.9485], ["O", "2i", 0.2243, 0.1769, 0.4205], ["O", "2i", 0.4006, 0.2741, 0.5622], ["N", "2i", 0.0489, 0.5901, 0.212], ["N", "2i", 0.2389, 0.6561, 0.3604], ["S", "2i", 0.4071, 0.5276, 0.1622]], "relaxed_in": "r²SCAN+rVV10", "starting_structure": "a measured one from the Crystallography Open Database"}, "ground_state": {"method": "r²SCAN+rVV10", "program": "dft", "energy_above_hull_meV_per_atom": 189, "band_gap_eV": 2.59, "magnetic_order": "none"}, "notes_on_the_results": {"notes": ["At their nearest, the two edges' k-points lie 0.28 Å⁻¹ apart.", "Spin–orbit coupling doesn't change the gap in r²SCAN on this structure, and so is taken not to change HSE06's.", "The remaining notes are on the crystal's structure and ground state.", "Its volume ends 6% smaller than in the measured structure from which it began. The calculation leaves out thermal and zero-point expansion."]}, "run_times": {"this_property": ["HSE06 single point with band energies (66 atoms, 18 k-points, bands at 7 k-points): 42 s on 32 vCPUs (Intel Xeon).", "r²SCAN single point, 2 runs (66 atoms): 5 s (18 k-points) and 31 s (72 k-points) on 16 vCPUs.", "r²SCAN single point with band energies, 3 runs (66 atoms, 18 k-points): from 22 s (bands at 15 k-points) to 41 s (bands at 96 k-points) on 16 vCPUs (Intel Xeon), summing to 88 s.", "r²SCAN+SOC single point with band energies (66 atoms, 18 k-points, with a search for the band edges over many further k-points): 57 s on 16 vCPUs (Intel Xeon).", "Together these used 71 vCPU-minutes.", "Of these, the runs added for a study of the band edges with spin–orbit coupling (methods run: r²SCAN, r²SCAN+SOC) used 48 vCPU-minutes.", "A calculation may also rest on runs that weren't added for it."]}}